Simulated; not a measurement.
{"formula": "SrEuSi", "space_group": "Pnma", "property": "magnetic ground state among collinear orders", "method": {"name": "r²SCAN", "program": "dft", "known_error": "On compounds whose moments are Eu's in our tests, it told rightly whether a magnet has a net moment or is an antiferromagnet in 40 of 65, gave a net moment to 25 of the 51 antiferromagnets, and gave moments to all 6 that have no magnetic order. Its competing phases and elements may have used any of our builds. Put on one zero, their energies agreed within 0.13 meV per atom in nine of ten, but about one magnetic run in fifty ended in another state."}, "notes": ["The moments are spins alone, and a site's is that within a sphere whose radius is about 0.4 of its atom's shortest bond.", "r²SCAN puts Eu's filled 4f levels too high, which narrows the gap of a compound of divalent Eu or closes it, and its volume can be 5% too small."], "caution": "Some of these results are doubtful; see the notes after them.", "structure": {"cell": {"a": 8.105, "b": 4.984, "c": 9.356}, "sites": [["Sr", "4c", 0.0236, 0.25, 0.1761], ["Eu", "4c", 0.1453, 0.25, 0.5751], ["Si", "4c", 0.261, 0.25, 0.8916]], "relaxed_in": "r²SCAN", "starting_structure": "a calculated one from the Alexandria database"}, "values": {"magnetic_order": "antiferromagnetic", "kind_of_order_is_decided_in_this_method": true, "net_moment_μB_per_formula_unit": 0.0, "site_moments_μB": {"Eu": [6.88, -6.88], "Si": [0.05, -0.05]}, "list_of_orders": [{"order": "the ground state's order (spins opposed in none of the Eu–Eu pairs at 3.71 Å, none at 4.98 Å and all at 5.21 Å)", "energy_meV_per_magnetic_atom": -5.0}, {"order": "spins opposed in none of the Eu–Eu pairs at 3.71 Å, none at 4.98 Å and half at 5.21 Å", "energy_meV_per_magnetic_atom": -1.1}, {"order": "parallel spins", "energy_meV_per_magnetic_atom": 0}, {"order": "spins opposed in half of the Eu–Eu pairs at 3.71 Å, all at 4.98 Å and all at 5.21 Å", "energy_meV_per_magnetic_atom": 3.7}, {"order": "spins opposed in all of the Eu–Eu pairs at 3.71 Å, none at 4.98 Å and none at 5.21 Å", "energy_meV_per_magnetic_atom": 10.3}]}, "ground_state": {"method": "r²SCAN", "program": "dft", "energy_above_hull_meV_per_atom": 0}, "notes_on_the_results": {"notes": ["By their coarse meshes of k-points, the list's energies can be several meV off.", "Spins are parallel out to 4.98 Å, and opposed in all of the Eu–Eu pairs at 5.21 Å and in all at 5.57 Å. The spins form (100) layers 1.7 to 2.4 Å apart, two up and two down.", "This is the lowest state found from 13 collinear starts. The list's distances and energies, per Eu, are from rougher runs with fewer k-points, on the structure relaxed from parallel spins. With the full k-points, and relaxed only where that promised a gain, this state lies 5.1 meV per Eu below parallel spins. Relaxing this order promised next to no gain, so its structure is the one to which the parallel start relaxed. The list leaves out further states, from +4.1 up.", "In r²SCAN, a gap as narrow as this crystal's is often half the real one, or less."]}}